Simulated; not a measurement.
{"series": "Ti(CH3)Cl3* → Ti(CH2)Cl3* + H*, on the clean faces of conductors", "what_changes": "the face", "about": "These values are gathered from the members' own records, and the series may have further members that aren't given here. A pair of members is compared in the methods that have both. The methods disagree on it if two put it in opposite orders, each by more than any stated margin, and it's otherwise too close to tell if one is within that margin. Signs are counted likewise. A percentage is null where the mean size is within the margin. Agreement between methods doesn't show that they're right.", "quantities": [{"quantity": "the reaction's energy, in eV", "methods_and_checks": ["Plane-wave PAW DFT. rev-vdW-DF2 made the structures and vibrations, from starts that learned potentials proposed, and r²SCAN+rVV10, optB88-vdW and RPBE are single points on those structures. optB88-vdW is close kin to rev-vdW-DF2, so their agreement shows little, and RPBE has no dispersion, so it binds large fragments too weakly. A star marks what is adsorbed. Each fragment is alone in its cell on a clean face, where a film that grows is crowded and rough. Energies are electronic, with no zero-point energy unless they say so. Against 9 binding energies of H, O and small molecules on Ru, Rh and Ir, derived from measurements, the mean absolute error was 0.33 eV (29% of the mean size) in rev-vdW-DF2, 0.49 (43%) in r²SCAN+rVV10, 0.33 (29%) in optB88-vdW and 0.29 (25%) in RPBE. In rev-vdW-DF2, all of them were too strong. RPBE's error is mostly that of NH₃ and two alkanes, which it binds too weakly or not at all. In rev-vdW-DF2, 7 differences between them of over 0.2 eV (0.61 on average) were 25% off, and 100% had the right sign. So rev-vdW-DF2 missed our pass mark (0.2 eV and 25%, with differences under 50% off and 85% right in sign). Trends between faces are barely tested. No measured case had a halogen, a precursor or a large ligand, or was on Mo or a compound. In all 26 whole reactions that were checked against tabulated enthalpies (of metal halides, carbonyls and RuO₄), all four methods put the way from the gaseous precursor to the film too far uphill, by a mean 1.6 to 1.9 eV a molecule (47% to 57% of the mean size). Their spread doesn't show this error, and how it's shared among the steps is unknown."], "members": [{"member": "Al₃Ti(110)", "rev-vdW-DF2": 0.45, "r²SCAN+rVV10": 0.47, "optB88-vdW": 0.45, "RPBE": 0.57}, {"member": "C49-TiSi₂(021)", "note": "Ti(CH3)Cl3* is taken as it lands from the gas, with no full bond from its Ti to the slab. A form with one may be much lower, and may be the one in which it lands on another face. ", "rev-vdW-DF2": -1.22, "r²SCAN+rVV10": -1.29, "optB88-vdW": -1.06, "RPBE": -0.45}, {"member": "C54-TiSi₂(111)", "rev-vdW-DF2": 0.13, "r²SCAN+rVV10": 0.08, "optB88-vdW": 0.15, "RPBE": 0.35}, {"member": "C54-TiSi₂(131)", "rev-vdW-DF2": -0.29, "r²SCAN+rVV10": -0.37, "optB88-vdW": -0.21, "RPBE": -0.04}, {"member": "TiN(100)", "rev-vdW-DF2": 1.05, "r²SCAN+rVV10": 0.87, "optB88-vdW": 0.95, "RPBE": 0.99}, {"member": "Ti₅Si₃(0001)", "note": "Ti(CH3)Cl3* has no spin in r²SCAN+rVV10, which would make the slab a stronger magnet. Its energy includes rev-vdW-DF2's change with spin less the clean slab's, of -0.03 eV. Ti(CH3)Cl3* had the program's warning on its electronic state: unconfirmed state. Ti(CH2)Cl3* has no spin in r²SCAN+rVV10, which would make the slab a stronger magnet. Its energy includes rev-vdW-DF2's change with spin less the clean slab's, of -0.02 eV. Ti(CH2)Cl3* had the program's warning on its electronic state: unconfirmed state. H* has no spin in r²SCAN+rVV10, which would make the slab a stronger magnet. Its energy includes rev-vdW-DF2's change with spin less the clean slab's, of -0.03 eV. H* had the program's warning on its electronic state: changed order, unconfirmed state.", "rev-vdW-DF2": -1.27, "optB88-vdW": -1.22, "RPBE": -0.76}, {"member": "γ-TiAl(110)", "rev-vdW-DF2": 0.05, "r²SCAN+rVV10": 0.06, "optB88-vdW": 0.09, "RPBE": 0.3}]}, {"quantity": "the barrier, as the rise from the reactants to the highest of them, the top and the products, in eV"}]}